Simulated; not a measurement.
{"formula": "SeF", "space_group": "P1", "property": "electric field gradients and quadrupole couplings", "method": {"name": "r²SCAN+rVV10", "program": "dft", "known_error": "In our tests on 74 crystals, 83 quadrupole couplings of various elements lay typically 10% from the measured ones, and within 25% four times in five, though small ones can be far off."}, "notes": ["The gradients are for atoms at rest. Vzz is the tensor's principal value of largest size. A site's number counts its element's sites in the structure's order.", "The remaining notes are on the crystal's structure and ground state.", "The gap of a halide in r²SCAN+rVV10 is typically 25 to 35% too narrow, by our tests."], "caution": "The crystal's structure or ground state is in some doubt; see the notes after the results.", "structure": {"cell": {"a": 4.84, "b": 4.476, "c": 8.126, "alpha": 85.95, "beta": 69.21, "gamma": 83.68}, "sites": [["Se", "1a", 0, 0, 0], ["Se", "1a", 0.3044, 0.6452, 0.4569], ["Se", "1a", 0.4995, 0.6561, 0.6843], ["Se", "1a", 0.8798, 0.9794, 0.5654], ["F", "1a", -0.0437, 0.36, 0.8847], ["F", "1a", 0.3178, 0.1296, 0.0058], ["F", "1a", 0.7604, 0.1733, 0.1858], ["F", "1a", 1.0683, 0.7006, 0.1444]], "relaxed_in": "r²SCAN+rVV10", "starting_structure": "a calculated one from the Alexandria database"}, "values": {"sites": {"Se1": {"Vzz_1e21_V_per_m2": -25.9, "asymmetry": 0.29}, "Se2": {"Vzz_1e21_V_per_m2": -61.2, "asymmetry": 0.37}, "Se3": {"Vzz_1e21_V_per_m2": -50.4, "asymmetry": 0.43}, "Se4": {"Vzz_1e21_V_per_m2": -63.6, "asymmetry": 0.29}, "F1": {"Vzz_1e21_V_per_m2": 16.2, "asymmetry": 0.16, "Vzz_axis": "towards a neighbouring Se"}, "F2": {"Vzz_1e21_V_per_m2": 24.6, "asymmetry": 0.17, "Vzz_axis": "towards a neighbouring Se"}, "F3": {"Vzz_1e21_V_per_m2": 23.7, "asymmetry": 0.21, "Vzz_axis": "towards a neighbouring Se"}, "F4": {"Vzz_1e21_V_per_m2": 17.4, "asymmetry": 0.12, "Vzz_axis": "towards a neighbouring Se"}}}, "ground_state": {"method": "r²SCAN+rVV10", "program": "dft", "energy_above_hull_meV_per_atom": 33, "magnetic_order": "none"}, "notes_on_the_results": {"notes": ["By Löwdin's projections, F2's p orbital along the axis of Vzz holds 1.59 electrons, and the two across it 1.94 each on average; F3's p orbital along the axis of Vzz holds 1.59 electrons, and the two across it 1.94 each on average; F4's p orbital along the axis of Vzz holds 1.67 electrons, and the two across it 1.94 each on average. These counts move charge from anions to cations, so they compare only between sites with like neighbours, and to about 0.03 electron. In our tests such counts followed large changes of a gradient, but not always those of about 10%.", "The remaining notes are on the crystal's structure and ground state.", "The crystal's relaxation moved far from the starting structure."]}, "run_times": {"this_property": ["r²SCAN+rVV10 single point with electric field gradients (8 atoms, 270 k-points): 15 s on 16 vCPUs (AMD EPYC).", "r²SCAN+rVV10 single point (8 atoms, 270 k-points): 20 s on 16 vCPUs (AMD EPYC).", "Together these used 9.3 vCPU-minutes."]}}